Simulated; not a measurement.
{"formula": "Cs3MoS4", "space_group": "Pnma", "property": "electric field gradients and quadrupole couplings", "method": {"name": "r²SCAN+rVV10", "program": "dft", "known_error": "In our tests on 74 crystals, none a known magnet or with a U, 83 quadrupole couplings lay typically 10% from the measured ones, but small ones can be far off, and in four salts with nearly degenerate d orbitals Fe's Mössbauer splittings were mostly 1.6 to 3 times too large."}, "notes": ["The gradients are for atoms at rest. Vzz is the tensor's principal value of largest size. A coupling is the size of eQVzz/h, for the isotope's tabulated quadrupole moment Q (Stone, IAEA, INDC(NDS)-0833, 2021). A site's number counts its element's sites in the structure's order.", "The gradients are those of the magnetic state, whose order, uneven filling of the orbitals or slight distortion can give a site a gradient or an asymmetry that the structure's symmetry forbids. Where it makes a site's atoms differ, the largest is given. An NQR line leaves out the hyperfine field of that order, which would split it.", "The remaining notes are on the crystal's structure and ground state.", "r²SCAN+rVV10 can choose the wrong magnetic order, or give one to a crystal that really has none."], "caution": "The crystal's structure or ground state is in some doubt; see the notes after the results.", "values": {"sites": {"Cs1": {"Vzz_1e21_V_per_m2": 7.28, "asymmetry": 0.62, "isotope": "133Cs", "quadrupole_coupling_size_MHz": 0.604, "highest_NQR_line_MHz": 0.124}, "Cs2": {"Vzz_1e21_V_per_m2": 5.75, "asymmetry": 0.1, "isotope": "133Cs", "quadrupole_coupling_size_MHz": 0.477, "highest_NQR_line_MHz": 0.102}, "Mo": {"Vzz_1e21_V_per_m2": -9.32, "asymmetry": 0.02, "isotope": "95Mo", "quadrupole_coupling_size_MHz": 4.96, "highest_NQR_line_MHz": 1.49}, "S1": {"Vzz_1e21_V_per_m2": -4.01, "asymmetry": 0.57, "Vzz_axis": "at 90° to its shortest bond (to Mo)", "isotope": "33S", "quadrupole_coupling_size_MHz": 6.73, "highest_NQR_line_MHz": 3.54}, "S2": {"Vzz_1e21_V_per_m2": -4.15, "asymmetry": 0.67, "Vzz_axis": "along a", "isotope": "33S", "quadrupole_coupling_size_MHz": 6.97, "highest_NQR_line_MHz": 3.73}, "S3": {"Vzz_1e21_V_per_m2": -3.14, "asymmetry": 0.24, "Vzz_axis": "at 86° to its shortest bond (to Mo)", "isotope": "33S", "quadrupole_coupling_size_MHz": 5.27, "highest_NQR_line_MHz": 2.66}}}, "structure": {"cell": {"a": 9.813, "b": 11.365, "c": 9.889}, "sites": [["Cs", "4c", 0.1513, 0.25, 0.085], ["Cs", "8d", 0.0424, 0.5391, 0.294], ["Mo", "4c", 0.2259, 0.25, 0.5185], ["S", "4c", 0.0157, 0.25, 0.4278], ["S", "4c", 0.212, 0.25, 0.7442], ["S", "8d", 0.1699, 0.5835, 0.9579]], "relaxed_in": "r²SCAN+rVV10", "starting_structure": "a guess, made by putting other elements into another crystal's structure, and relaxing or resizing it with learned potentials"}, "ground_state": {"method": "r²SCAN+rVV10", "program": "dft", "energy_above_hull_meV_per_atom": 0, "magnetic_order": "antiferromagnetic"}, "notes_on_the_results": {"notes": ["By Löwdin's projections, S1's p orbital along the axis of Vzz holds 1.62 electrons, and the two across it 1.48 each on average; S2's p orbital along the axis of Vzz holds 1.61 electrons, and the two across it 1.47 each on average; S3's p orbital along the axis of Vzz holds 1.62 electrons, and the two across it 1.48 each on average. These counts move charge from anions to cations, so they compare only between sites with like neighbours, and to about 0.03 electron. In our tests an imbalance of under 0.2 electron followed the gradient poorly.", "The remaining notes are on the crystal's structure and ground state.", "Calculated moments can open a gap as narrow as this crystal's in one that is really a metal, as r²SCAN's do in TaSe₂, though a real gap may also be wider."]}, "run_times": {"this_property": ["r²SCAN+rVV10 single point with electric field gradients (32 atoms, 36 k-points, spin-polarised): 61 s on 16 vCPUs (AMD EPYC).", "r²SCAN+rVV10 single point (32 atoms, 36 k-points, spin-polarised): 2.9 min on 16 vCPUs (Intel Xeon).", "Together these used 62 vCPU-minutes."]}}